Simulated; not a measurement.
{"formula": "LiAg3HfS4", "space_group": "P-43m", "property": "effective masses", "method": {"name": "r²SCAN without spin–orbit coupling or phonons, as the bare bands' conductivity masses, averaged over each edge's carriers at 300 K", "program": "The DFT code and BoltzTraP2 26.3.1", "known_error": "In our tests against HSE06 with spin–orbit coupling, r²SCAN's mean masses were 8% off for the electrons of 12 semiconductors and 13% off for the holes of nine, which were mostly too light."}, "notes": ["The distance to the next band is the least at one k-point, among the states within 0.1 eV of the edge.", "Spin–orbit coupling splits a degenerate valence top, and in our tests on nine cubic crystals made the holes' density-of-states mass 1.8 times lighter.", "The remaining notes are on the crystal's structure and ground state.", "r²SCAN puts Cu's and Ag's filled d levels too high, so such a compound's gap is typically 0.6 to 1.1 eV too narrow, and can close."], "structure": {"cell": {"a": 6.007}, "sites": [["Li", "1a", 0, 0, 0], ["Ag", "3c", 0, 0.5, 0.5], ["Hf", "1b", 0.5, 0.5, 0.5], ["S", "4e", 0.2659, 0.2659, 0.2659]], "relaxed_in": "r²SCAN", "starting_structure": "a calculated one from the Open Quantum Materials Database"}, "values": {"electron_mass_mₑ": 0.36, "electron_density_of_states_mass_mₑ": 0.35, "effective_density_of_conduction_states_at_300_K_per_cm3": 5.1e+18, "conduction_bottom_at": "Γ", "distance_to_the_next_conduction_band_eV": 1.01, "hole_mass_mₑ": 0.87, "hole_density_of_states_mass_mₑ": 2.0, "effective_density_of_valence_states_at_300_K_per_cm3": 7.3e+19, "valence_top_at": "R", "distance_to_the_next_valence_band_eV": 0.0}, "ground_state": {"method": "r²SCAN", "program": "dft", "energy_above_hull_meV_per_atom": 98, "magnetic_order": "none"}, "notes_on_the_results": {"notes": ["Three bands meet at the valence top, to within 5 meV."]}, "run_times": {"this_property": ["r²SCAN single point with band energies, 4 runs (9 atoms, 54 k-points): from 10 s (bands at 19 k-points) to 43 s (bands at 109 k-points) on 4 vCPUs (Intel Xeon), summing to 1.8 min.", "r²SCAN single point with band energies, 2 runs (9 atoms, 54 k-points, bands at 320 k-points): 17 to 21 s each on 16 vCPUs (Intel Xeon).", "BoltzTraP2, band interpolation and Boltzmann transport (9 atoms, 4 bands, 245 irreducible k-points): 6 s on 4 vCPUs (Intel Xeon).", "Together these used 18 vCPU-minutes."]}}